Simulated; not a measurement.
{"formula": "C3H7NNiO7", "space_group": "P2_12_12_1", "property": "magnetic ground state among collinear orders", "method": {"name": "r²SCAN+U+rVV10 (U = 2.4 eV on Ni)", "program": "dft", "known_error": "On oxides and halides with a U in our tests, it told rightly whether a magnet has a net moment or is an antiferromagnet in 158 of 184, missed measured ordered moments by 0.3 μB on average, and gave an order to 10 of 11 that really have none. Its competing phases and elements may have used any of our builds. Put on one zero, their energies agreed within 0.13 meV per atom in nine of ten, but about one magnetic run in fifty ended in another state."}, "notes": ["The moments are spins alone, and a site's is that within a sphere whose radius is about 0.4 of its atom's shortest bond.", "In our tests on oxides of divalent Mn or Ni, the gap in r²SCAN with a U was mostly too narrow, by up to 1.8 eV."], "caution": "Some of these results are doubtful; see the notes after them.", "structure": {"cell": {"a": 7.549, "b": 7.829, "c": 12.498}, "sites": [["N", "4a", 0.0304, 0.067, 0.2489], ["H", "4a", 0.0212, 0.564, 0.3275], ["H", "4a", 0.0661, 0.6117, 0.1974], ["H", "4a", 0.0848, 0.1857, 0.7293], ["H", "4a", 0.1418, 0.1438, 0.2502], ["H", "4a", 0.1232, 0.3083, 0.0402], ["H", "4a", 0.1663, 0.9068, 0.3365], ["H", "4a", 0.224, 0.2023, 0.4748], ["Ni", "4a", 0.0436, 0.4914, 0.5796], ["C", "4a", 0.0505, 0.7331, 0.7565], ["C", "4a", 0.1814, 0.7616, 0.0376], ["C", "4a", 0.2174, 0.2702, 0.9776], ["O", "4a", 0.0349, 0.836, 0.0425], ["O", "4a", 0.0777, 0.8992, 0.2766], ["O", "4a", 0.103, 0.8605, 0.8094], ["O", "4a", 0.146, 0.659, 0.6888], ["O", "4a", 0.1511, 0.6365, 0.4589], ["O", "4a", 0.1877, 0.1327, 0.9278], ["O", "4a", 0.2273, 0.6443, 0.1015]], "relaxed_in": "r²SCAN+U+rVV10 (U = 2.4 eV on Ni)", "starting_structure": "a measured one from the Crystallography Open Database"}, "values": {"magnetic_order": "antiferromagnetic", "kind_of_order_is_decided_in_this_method": true, "net_moment_μB_per_formula_unit": 0.0, "site_moments_μB": {"Ni": [1.71, -1.71]}, "list_of_orders": [{"order": "the ground state's order (spins opposed in all of the Ni–Ni pairs at 5.70 Å, all at 5.82 Å and none at 6.98 Å)", "energy_meV_per_magnetic_atom": -8.9}, {"order": "spins opposed in half of the Ni–Ni pairs at 5.70 Å, all at 5.82 Å and half at 6.98 Å", "energy_meV_per_magnetic_atom": -6.4}, {"order": "spins opposed in all of the Ni–Ni pairs at 5.70 Å, half at 5.82 Å and half at 6.98 Å", "energy_meV_per_magnetic_atom": -5.5}, {"order": "spins opposed in all of the Ni–Ni pairs at 5.70 Å, none at 5.82 Å and all at 6.98 Å", "energy_meV_per_magnetic_atom": -5.1}, {"order": "parallel spins", "energy_meV_per_magnetic_atom": 0}]}, "ground_state": {"method": "r²SCAN+U+rVV10", "program": "dft", "energy_above_hull_meV_per_atom": 217}, "notes_on_the_results": {"notes": ["By their coarse meshes of k-points, the list's energies can be several meV off.", "Spins are opposed in all of the Ni–Ni pairs at 5.70 Å and in all at 5.82 Å. The spins form alternating (010) layers, 3.9 Å apart.", "This is the lowest state found from 12 collinear starts. The list's distances and energies, per Ni, are from rougher runs with fewer k-points, on the structure relaxed from parallel spins. With the full k-points, and relaxed only where that promised a gain, this state lies 8.9 meV per Ni below parallel spins. Relaxing this order promised next to no gain, so its structure is the one to which the parallel start relaxed. The list leaves out further states, from −4.5 up."]}}